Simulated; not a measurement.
{"formula": "Y4Ga2O", "space_group": "P2_1/m", "property": "magnetic ground state among collinear orders", "method": {"name": "r²SCAN", "program": "dft", "known_error": "On metals with no moment on V to Ni or in an f shell in our tests, it told rightly whether a magnet has a net moment or is an antiferromagnet in 4 of 7, gave moments to 7 of 18 that have no magnetic order, and made weak magnets' moments several times too large. Its competing phases and elements may have used one too. Put on one zero, their energies agreed within 0.13 meV per atom in nine of ten, but about one magnetic run in fifty ended in another state."}, "notes": ["The moments are spins alone, and a site's is that within a sphere whose radius is about 0.4 of its atom's shortest bond.", "A label such as Ga1 counts that element's sites, in the structure's order.", "The polarisation is averaged over about 0.1 eV."], "caution": "Some of these results are doubtful; see the notes after them.", "values": {"magnetic_order": "ferromagnetic", "kind_of_order_is_decided_in_this_method": false, "net_moment_μB_per_formula_unit": 0.36, "magnetisation_T": 0.025, "site_moments_μB": {"Ga1": -0.03, "Ga2": -0.06}, "spin_polarisation_at_fermi_level_percent": 24, "list_of_orders": [{"order": "parallel spins", "energy_meV_per_magnetic_atom": 0}, {"order": "no moments", "energy_meV_per_magnetic_atom": 12.8}]}, "structure": {"cell": {"a": 6.399, "b": 6.742, "c": 8.376, "beta": 109.05}, "sites": [["Y", "2e", 0.0637, 0.25, 0.3643], ["Y", "2e", 0.0975, 0.25, 0.9247], ["Y", "4f", 0.4919, 0.5039, 0.7388], ["Ga", "2e", 0.6996, 0.25, 0.0381], ["Ga", "2e", 0.7633, 0.25, 0.5718], ["O", "2e", 0.2691, 0.25, 0.1981]], "relaxed_in": "r²SCAN", "starting_structure": "a calculated one from the Alexandria database"}, "ground_state": {"method": "r²SCAN", "program": "dft", "energy_above_hull_meV_per_atom": 60}, "notes_on_the_results": {"notes": ["By their coarse meshes of k-points, the list's energies can be several meV off.", "The magnetic order is undecided, since no order with opposed spins was tried. The values are for parallel spins. DFT often gives a metal weak moments that the real one lacks, so this one's may not be real.", "This is the lowest state found from two collinear starts. The list's distances and energies, per Ga, are from rougher runs with fewer k-points, on the structure relaxed from parallel spins. With the two compared states relaxed and with the full k-points, the best other state lies 11.2 meV per Ga higher. Most of the moment lies outside the spheres of the atoms that count as magnetic, so these energies aren't couplings between those atoms' spins."]}}